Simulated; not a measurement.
{"material": "amorphous SiO₂/largely crystalline HfO₂ with an oxide layer of Eu", "family": "dipole layers between amorphous silica and largely crystalline hafnia", "design": {"dopant": "Eu", "codopant": null, "share": 50}, "added_cations_1e14_per_cm2": {"Eu": 7.26}, "method": "Learned potentials made this structure. NEP89 quenched the two films, and PET-MAD relaxed them, and then, with every mass set to 25 u, melted the middle of the stack at 5000 K, held it at 3200 K for 4.5 ps, cooled it to 1400 K in 9 ps and then to 100 K, and relaxed it. r²SCAN in VASP at 420 eV (PAW, Γ point, dipole correction) then relaxed it for up to 12 steps, towards 0.12 eV/Å. Atoms tagged 0 stayed where the potentials put them, and those tagged 2 moved as one body. A threshold shift is the vacuum step of a blank, which is the same stack with a layer of HfO₂, less this stack's. The learned potential is poor for open 4f shells, so it melted Y in place of Eu, and only the DFT relaxation tells the two apart. There Eu is trivalent, with its 4f electrons held in the core, so their levels are left out of the gap. Our DFT code has no PAW file of Eu, Gd or Yb with 4f in the core, so VASP calculated these cells. The undoped ones are our DFT code's.", "check_against_measurements": "This method missed its check: for six elements, differences between mean shifts were 0.32 V off, where 0.25 was allowed and predicting no change gives 0.44. That supports a large change's direction, and not its size. The other quantities are unchecked. No measured shift was compared for Eu.", "limits": "There is no silicon channel, gate metal or fixed charge, and the layer was put at the interface by hand. The potentials have no explicit long-range electrostatics. PET-MAD's energies favour large dipoles more than r²SCAN's do, so it probably exaggerates differences between layers. The slab's free faces can set its gap. The melt's height is fixed by an assumed volume for each oxide, which the added thickness mostly repeats.", "note": "This is one small glass. Its step scatters from glass to glass by 0.6 to 1.2 V, depending on the layer, so only the mean of many is a prediction. A state's shares are of its weight inside VASP's PAW spheres, and another division would give other shares.", "zero_of_the_shifts": "The blank only adds HfO₂ to HfO₂, which should shift nothing, yet its vacuum step lies 0.26 ± 0.05 V from that of the stack with no layer, for an unknown cause. So the zero of these shifts is unsure by about that much, and those from the blank were mostly more negative than the measured ones.", "threshold_shift_of_all_cells_V": {"mean": -0.406, "standard_error": 0.071, "cells": 128, "mean_from_the_stack_with_no_layer": -0.141}, "r2SCAN": {"vacuum_step_hafnia_less_silica_eV": -2.095, "slab_gap_eV": 3.087, "highest_filled_state_shares": {"Si": 0.0, "O": 0.81, "Hf": 0.01, "Eu": 0.18}, "lowest_empty_state_shares": {"Si": 0.0, "O": 0.15, "Hf": 0.85, "Eu": 0.0}, "threshold_shift_V": 0.162, "largest_force_left_eV_per_angstrom": 0.116, "dopants": {"Eu": {"effective_coordination_number": 4.99, "oxygen_bond_angstrom": 2.282, "share_of_its_oxygens_on_Si": 0.38, "share_of_its_oxygens_on_Hf": 0.59}}, "Si_O_Si_bridges": 42, "oxygens_on_one_Si": 12, "O_O_bonds": 0}, "structure_from_the_learned_potentials": {"cell_angstrom": [10.5, 10.5, 29.0], "elements": "Si O O O O Si Si O O O Si O Si O O Si Si O Si Si O O O O O O O Si O O Si O O O O O O O Si O Si Si O O Si O Si O O O O Si O O O O Si O O O Si O O Si O O Si O O Si Si Si O Hf Hf O O O O O O O O Hf O Hf O O O O O Hf O Hf O Hf O O O O O Hf Hf O O Hf Hf O O O O O Hf Hf O O O O Hf Hf O O O O Hf Hf O O O O Hf Hf O O Hf Hf O Hf Hf O O O Hf O Eu Eu Eu O O Eu O O O Eu Eu Eu O O O O O O Eu O", "tags": "00000101101101110010101010110010110000110110010101101101111000011010010022122212111111222121212112212111221211122211112212211211122222211221221111111111111111111111", "positions_angstrom": [[2.89, 8.423, 5.655], [7.888, 6.806, 6.004], [8.286, 2.009, 6.982], [9.665, 8.575, 5.507], [4.387, 8.602, 5.08], [10.025, 3.808, 11.995], [6.776, 9.222, 8.537], [4.302, 3.907, 9.31], [0.44, 5.123, 12.436], [8.072, 8.752, 7.673], [8.017, 2.654, 13.791], [0.086, 6.472, 10.197], [1.938, 3.24, 6.722], [7.607, 0.051, 9.113], [6.516, 5.837, 13.474], [9.225, 5.591, 9.862], [1.843, 8.073, 8.196], [3.144, 2.26, 6.243], [7.671, 6.561, 12.538], [1.388, 6.0, 6.197], [5.86, 2.199, 10.465], [4.971, 0.527, 5.49], [10.148, 10.179, 10.416], [1.742, 9.541, 5.298], [9.678, 4.074, 10.402], [8.966, 5.626, 8.192], [8.052, 6.057, 10.933], [10.115, 10.257, 16.544], [0.643, 9.047, 7.655], [0.4, 2.81, 6.418], [9.119, 0.572, 9.622], [2.182, 4.626, 5.96], [4.414, 8.157, 11.6], [8.657, 3.852, 12.863], [7.006, 9.18, 5.245], [5.868, 2.868, 5.934], [1.496, 6.551, 7.729], [10.315, 5.756, 5.9], [2.79, 8.381, 11.286], [6.194, 8.362, 9.736], [8.16, 8.385, 6.079], [6.871, 1.302, 11.332], [8.408, 1.529, 10.813], [10.125, 0.452, 6.028], [8.85, 5.644, 6.568], [2.657, 2.237, 10.477], [0.329, 9.528, 6.118], [2.346, 8.259, 9.715], [4.987, 1.571, 7.994], [0.404, 2.511, 12.408], [2.108, 7.062, 11.997], [9.874, 1.693, 6.999], [9.223, 1.77, 14.309], [6.148, 10.345, 11.476], [2.157, 7.042, 5.22], [6.906, 8.012, 12.28], [5.921, 8.76, 11.287], [2.242, 4.915, 10.518], [8.993, 6.796, 13.392], [5.635, 9.435, 7.41], [4.702, 1.822, 6.401], [6.578, 3.609, 8.296], [3.113, 8.473, 7.272], [1.222, 5.915, 11.239], [7.044, 3.284, 14.905], [1.97, 3.516, 8.307], [2.758, 3.612, 9.706], [10.328, 1.296, 8.484], [8.047, 4.34, 6.104], [5.412, 2.783, 9.042], [7.188, 3.207, 6.826], [5.518, 9.542, 5.797], [3.462, 2.114, 22.092], [10.462, 0.644, 23.485], [0.744, 2.105, 14.608], [6.958, 2.113, 22.097], [5.207, 4.601, 23.862], [5.213, 7.042, 23.913], [5.22, 9.038, 20.156], [5.214, 9.85, 23.858], [9.416, 8.804, 16.512], [6.641, 6.238, 18.407], [8.622, 8.665, 20.277], [3.348, 9.965, 19.767], [3.559, 8.962, 17.932], [10.416, 4.54, 19.805], [10.459, 4.642, 21.905], [10.456, 7.365, 22.1], [10.467, 9.893, 21.901], [5.346, 6.884, 16.089], [1.714, 9.848, 23.856], [5.234, 7.669, 17.869], [3.459, 4.642, 21.907], [3.321, 4.753, 19.772], [10.46, 2.116, 22.099], [7.078, 4.725, 19.677], [1.857, 8.611, 20.228], [3.46, 7.363, 22.102], [8.708, 4.601, 23.861], [8.922, 5.803, 19.393], [6.964, 7.361, 22.094], [1.726, 2.003, 18.518], [8.64, 7.431, 17.962], [1.478, 5.683, 19.367], [1.714, 1.789, 23.909], [3.463, 0.643, 23.484], [5.083, 2.312, 17.696], [8.706, 7.046, 23.92], [3.66, 8.69, 14.644], [7.092, 3.56, 17.974], [8.577, 3.371, 20.251], [3.466, 9.888, 21.902], [6.96, 5.895, 23.489], [8.708, 3.231, 22.387], [5.221, 3.864, 20.118], [4.906, 3.838, 16.359], [1.605, 6.377, 16.241], [10.38, 3.045, 18.423], [6.959, 0.646, 23.488], [8.71, 8.481, 22.385], [6.567, 1.148, 18.726], [1.708, 4.598, 23.861], [8.714, 9.854, 23.853], [3.926, 6.394, 18.785], [8.504, 2.045, 18.385], [1.709, 8.479, 22.385], [1.784, 2.168, 16.503], [0.618, 4.049, 15.012], [3.2, 3.547, 18.197], [5.208, 1.794, 23.915], [5.209, 3.233, 22.387], [5.213, 8.479, 22.386], [1.704, 7.04, 23.915], [6.961, 9.891, 21.904], [10.455, 5.894, 23.49], [7.096, 9.945, 19.753], [1.732, 3.354, 20.294], [1.711, 3.231, 22.385], [3.457, 5.893, 23.492], [0.654, 10.44, 17.867], [8.708, 1.794, 23.914], [6.961, 4.639, 21.906], [0.024, 9.71, 19.767], [8.928, 0.574, 19.678], [6.745, 5.128, 16.054], [3.02, 10.428, 15.511], [1.281, 0.862, 11.229], [3.694, 1.132, 18.684], [7.0, 8.771, 18.09], [10.308, 6.102, 14.895], [1.596, 0.613, 20.033], [6.821, 1.902, 12.87], [0.633, 0.055, 15.293], [4.487, 6.87, 13.945], [4.802, 2.793, 14.342], [2.58, 4.432, 16.075], [4.809, 1.25, 16.057], [10.412, 7.98, 18.693], [3.743, 4.778, 14.245], [2.376, 9.742, 11.937], [2.703, 1.669, 14.051], [9.04, 0.956, 16.859], [1.896, 7.405, 18.102], [8.734, 6.088, 16.477]]}, "structure_after_r2SCAN": {"cell_angstrom": [10.5, 10.5, 29.0], "elements": "Si O O O O Si Si O O O Si O Si O O Si Si O Si Si O O O O O O O Si O O Si O O O O O O O Si O Si Si O O Si O Si O O O O Si O O O O Si O O O Si O O Si O O Si O O Si Si Si O Hf Hf O O O O O O O O Hf O Hf O O O O O Hf O Hf O Hf O O O O O Hf Hf O O Hf Hf O O O O O Hf Hf O O O O Hf Hf O O O O Hf Hf O O O O Hf Hf O O Hf Hf O Hf Hf O O O Hf O Eu Eu Eu O O Eu O O O Eu Eu Eu O O O O O O Eu O", "tags": "00000101101101110010101010110010110000110110010101101101111000011010010022122212111111222121212112212111221211122211112212211211122222211221221111111111111111111111", "positions_angstrom": [[2.89, 8.423, 5.655], [7.888, 6.806, 6.004], [8.286, 2.009, 6.982], [9.665, 8.575, 5.507], [4.387, 8.602, 5.08], [10.021, 3.64, 11.879], [6.776, 9.222, 8.537], [4.332, 3.953, 9.281], [0.438, 4.949, 12.361], [8.072, 8.752, 7.673], [8.039, 2.392, 13.64], [0.039, 6.415, 10.209], [1.938, 3.24, 6.722], [7.541, 0.08, 9.096], [6.644, 5.58, 13.419], [9.195, 5.532, 9.826], [1.843, 8.073, 8.196], [3.144, 2.26, 6.243], [7.657, 6.432, 12.437], [1.388, 6.0, 6.197], [5.828, 2.114, 10.41], [4.971, 0.527, 5.49], [10.064, 10.023, 10.296], [1.742, 9.541, 5.298], [9.651, 4.003, 10.316], [8.966, 5.626, 8.192], [7.971, 5.949, 10.841], [10.044, 9.854, 16.212], [0.643, 9.047, 7.655], [0.4, 2.81, 6.418], [9.102, 0.529, 9.571], [2.182, 4.626, 5.96], [4.337, 8.071, 11.413], [8.696, 3.674, 12.817], [7.006, 9.18, 5.245], [5.868, 2.868, 5.934], [1.496, 6.551, 7.729], [10.315, 5.756, 5.9], [2.716, 8.324, 11.301], [6.254, 8.268, 9.687], [8.16, 8.385, 6.079], [6.862, 1.17, 11.186], [8.415, 1.497, 10.746], [10.125, 0.452, 6.028], [8.85, 5.644, 6.568], [2.78, 2.228, 10.426], [0.329, 9.528, 6.118], [2.25, 8.307, 9.729], [4.987, 1.571, 7.994], [0.404, 2.328, 12.184], [2.047, 6.99, 11.984], [9.874, 1.693, 6.999], [9.211, 1.393, 13.982], [6.132, 10.214, 11.395], [2.157, 7.042, 5.22], [6.683, 7.778, 12.271], [5.859, 8.634, 11.213], [2.26, 4.914, 10.478], [9.02, 6.804, 13.145], [5.635, 9.435, 7.41], [4.702, 1.822, 6.401], [6.578, 3.609, 8.296], [3.113, 8.473, 7.272], [1.185, 5.84, 11.21], [7.109, 2.906, 14.829], [1.97, 3.516, 8.307], [2.798, 3.62, 9.68], [10.328, 1.296, 8.484], [8.047, 4.34, 6.104], [5.404, 2.787, 9.026], [7.188, 3.207, 6.826], [5.518, 9.542, 5.797], [3.355, 1.735, 21.726], [10.355, 0.265, 23.119], [0.686, 1.749, 14.36], [6.851, 1.735, 21.731], [5.1, 4.222, 23.496], [5.106, 6.664, 23.547], [5.117, 8.646, 19.808], [5.107, 9.472, 23.492], [9.356, 8.392, 16.241], [6.541, 5.894, 18.154], [8.495, 8.282, 19.93], [3.24, 9.604, 19.433], [3.493, 8.642, 17.605], [10.313, 4.137, 19.44], [10.352, 4.263, 21.539], [10.349, 6.986, 21.734], [10.36, 9.514, 21.535], [5.166, 6.584, 15.875], [1.608, 9.469, 23.49], [5.134, 7.33, 17.651], [3.352, 4.264, 21.541], [3.21, 4.376, 19.42], [10.353, 1.738, 21.733], [6.99, 4.334, 19.35], [1.76, 8.249, 19.899], [3.353, 6.984, 21.736], [8.601, 4.222, 23.495], [8.814, 5.398, 19.108], [6.857, 6.982, 21.728], [1.65, 1.633, 18.212], [8.532, 7.073, 17.732], [1.363, 5.208, 18.837], [1.607, 1.411, 23.543], [3.356, 0.265, 23.118], [5.008, 1.986, 17.438], [8.599, 6.667, 23.554], [3.702, 8.449, 14.297], [7.013, 3.188, 17.692], [8.484, 2.97, 19.914], [3.359, 9.509, 21.536], [6.853, 5.516, 23.123], [8.601, 2.852, 22.021], [5.109, 3.466, 19.762], [4.844, 3.485, 16.104], [1.644, 6.111, 15.761], [10.28, 2.63, 18.104], [6.852, 0.267, 23.122], [8.603, 8.102, 22.019], [6.488, 0.785, 18.419], [1.601, 4.219, 23.495], [8.607, 9.475, 23.487], [3.818, 6.049, 18.535], [8.416, 1.661, 18.036], [1.602, 8.1, 22.019], [1.665, 1.762, 16.238], [0.51, 3.669, 14.795], [3.121, 3.157, 17.879], [5.101, 1.416, 23.549], [5.102, 2.855, 22.021], [5.106, 8.1, 22.02], [1.597, 6.661, 23.549], [6.854, 9.512, 21.538], [10.348, 5.515, 23.124], [6.996, 9.587, 19.406], [1.625, 2.986, 19.96], [1.604, 2.853, 22.019], [3.35, 5.514, 23.126], [0.606, 9.976, 17.529], [8.601, 1.415, 23.548], [6.854, 4.26, 21.54], [-0.076, 9.332, 19.419], [8.837, 0.172, 19.301], [6.662, 4.849, 15.774], [2.954, 10.092, 15.308], [1.341, 0.723, 10.949], [3.61, 0.779, 18.409], [6.904, 8.421, 17.772], [10.221, 5.796, 14.639], [1.482, 0.233, 19.696], [6.802, 1.745, 12.72], [0.549, -0.32, 14.967], [4.488, 6.594, 13.642], [4.792, 2.41, 14.026], [2.551, 4.087, 15.723], [4.76, 0.917, 15.825], [10.303, 7.564, 18.447], [3.808, 4.44, 13.918], [2.34, 9.674, 11.996], [2.646, 1.431, 13.828], [8.978, 0.56, 16.538], [1.786, 7.08, 17.699], [8.688, 5.729, 16.285]]}, "run_times": ["melt and quench of 2 cells with the learned potential PET-MAD, 64 runs (164 atoms): 2,331 to 5,099 s each on 4 vCPUs (AMD EPYC, Intel Xeon).", "r²SCAN relaxation in VASP, 128 runs (164 atoms): 930 to 4,250 s each on 16 vCPUs (AMD EPYC, Intel Xeon).", "HSE06 single point in VASP, 4 runs (164 atoms): 1,273 to 1,551 s each on 16 vCPUs (AMD EPYC)."]}